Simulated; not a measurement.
{"formula": "Ge2S3", "space_group": "Pnma", "property": "point defect", "of": {"defect": "S vacancy", "site": ["S", "4c", 0.2664, 0.25, 0.709]}, "method": {"name": "DD-RSH-CAM supercell at one k-point, with the atoms held where r²SCAN+rVV10 left them after a search in PBEsol, and corrected for its size", "program": "VASP 6.6.1, with our DFT code for the band gap and the permittivities, and pydefect 0.10.1 for the correction", "known_error": "Seven anion vacancies' levels were 0.2 eV from measured ones on average."}, "notes": ["Charges from +2 to −2 were calculated, in a supercell of 80 atoms whose images lie 11.2 Å apart. There, at one mean-value k-point, away from Γ, VASP relaxed 16 defect structures with PBEsol, and then, with r²SCAN+rVV10, the best at each charge that the defect held. A relaxation stops, often at its first step in the second functional, once it is predicted to gain under 4 meV more in the first or 8 meV in the second, and that gain is counted. One that runs out of steps may have up to 50 meV left. The size correction (after Kumagai and Oba) uses a static permittivity of 13 to 21 by axis. Of three sites it is on the one that is lowest at a charge of 0, by 0.17 and 0.22 eV in PBEsol. Its other charges were started only there, and on another site its levels may differ."], "caution": "Some of these results are doubtful; see the notes after them.", "values": {"host_band_gap_eV": 1.1, "stable_charges": null, "transition_levels": [{"charges": "+2/0", "above_valence_band_eV": null, "below_conduction_band_eV": null}]}, "structure": {"cell": {"a": 8.741, "b": 3.472, "c": 13.639}, "sites": [["Ge", "4c", 0.0546, 0.25, 0.1631], ["Ge", "4c", 0.1523, 0.25, 0.5518], ["S", "4c", 0.025, 0.25, 0.3962], ["S", "4c", 0.1759, 0.25, -0.0011], ["S", "4c", 0.2664, 0.25, 0.709]], "relaxed_in": "r²SCAN+rVV10", "starting_structure": "a guess, made by putting other elements into another crystal's structure, and relaxing or resizing it with learned potentials"}, "ground_state": {"method": "r²SCAN+rVV10", "program": "our DFT code", "energy_above_hull_meV_per_atom": 83, "magnetic_order": "none"}, "notes_on_the_results": {"notes": ["VASP then ran DD-RSH-CAM on two of the defect's structures and on the perfect cell, with the atoms held. Those are the states that were stable in r²SCAN or might become so, and the hybrid hasn't tested any other charge. The valence-band top is the perfect cell's highest level, moved by r²SCAN's step from its k-point to the true top, and the gap of 1.1 eV is DD-RSH-CAM's by our DFT code. DD-RSH-CAM's share of exact exchange falls from 100% at short range to 11% at long range, which is the inverse of the crystal's electronic permittivity, and is half way between at 0.4 Å.", "As the Fermi level rises through the gap, the defect's charge seems to go from +2 to 0. (+2/0) isn't settled: at a charge of +1, its electron might trap itself in so polar a crystal, and no distortion that would trap it was calculated. Whatever that state's energy, the charges +2 and 0 cross 0.16 eV above the valence-band top and 0.94 eV below the conduction-band bottom. The charge of 0 may not be stable at all, since the state at a charge of +1 may lie lower. No negative state was found to be stable in the gap.", "Counting from the valence-band top, the study from r²SCAN+rVV10's energies, in HSE06's gap of 1.0 eV, has (+2/0) unsettled at 0.07 eV.", "At a charge of 0, its 3 nearest Ge (at first 2.37 to 2.42 Å away) move by up to 0.6 Å outwards and 0.4 Å inwards, and 4 atoms have between them formed 1 Ge–S bond of 2.59 Å and 1 Ge–Ge bond of 2.68 Å. At a charge of +2, its 3 nearest Ge (at first 2.37 to 2.42 Å away) move about 0.45 Å outwards.", "The remaining notes are on the crystal's structure and ground state.", "At its size, the gap in r²SCAN+rVV10 is typically 20 to 40% too narrow, by our tests, and can be under half the real one."]}, "run_times": {"this_property": ["Our DFT code, r²SCAN DFPT permittivity and Born charges with their ground state (20 atoms, 96 k-points, further k-points of its own for the field's response): 2.4 min on 16 vCPUs (AMD EPYC).", "Our DFT code, RPA@r²SCAN dielectric matrix at one q-point with its ground state (20 atoms, 3 k-points, 1,727 empty bands, 150 eV screening cutoff): 68 s on 16 vCPUs (Intel Xeon).", "Our DFT code, DD-RSH-CAM single point (20 atoms, 32 k-points): 2.4 min on 32 vCPUs (Intel Xeon).", "Our DFT code, DD-RSH-CAM's screened stand-in single point with band energies (20 atoms, 32 k-points, bands at 5 k-points): 1.8 min on 32 vCPUs (Intel Xeon).", "Our DFT code, r²SCAN single point, 2 runs (20 atoms): 10 s (20 k-points) and 21 s (96 k-points) on 4 vCPUs.", "Our DFT code, r²SCAN single point with band energies, 2 runs (20 atoms, 60 k-points): 8 s (bands at 26 k-points) and 14 s (bands at 85 k-points) on 16 vCPUs (AMD EPYC).", "Our DFT code, r²SCAN single point with band energies (20 atoms, 60 k-points, bands at 7 k-points): 15 s on 4 vCPUs (AMD EPYC).", "Our DFT code, HSE06 single point with band energies (20 atoms, 32 k-points, bands at 5 k-points): 3.5 min on 32 vCPUs (AMD EPYC).", "Our DFT code, r²SCAN single point with band energies (20 atoms, 72 k-points, bands at 4 k-points): 23 s on 4 vCPUs (Intel Xeon).", "Our DFT code, r²SCAN DFPT Γ-point phonons, permittivity and Born charges with their ground state (20 atoms, 96 k-points, further k-points of its own for the field's response): 1.8 min on 16 vCPUs (AMD EPYC).", "pydefect, finite-size charge corrections, 14 runs: 2 s each on 4 vCPUs (AMD EPYC), summing to 28 s.", "Its runs, timed or not, include those on the perfect crystal, and the semilocal search for the defect's structures."]}}